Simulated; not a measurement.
{"formula": "Pd9AgBi2", "space_group": "P4/mmm", "property": "orbital make-up of the electronic states", "method": {"name": "r²SCAN, with Löwdin's projections of the states", "program": "our DFT code", "known_error": "In our tests on 61 crystals, our DFT code and VASP agreed within 0.05 eV on a centre and 1 point on a share nine times in ten, but another choice of orbitals often changes a share by 10 to 60% of itself, and typically moves a centre by 0.1 eV, or by 0.3 for an early metal's d and 0.7 for a metal's p."}, "notes": ["Our DFT code projects the states on free atoms' orbitals, made orthogonal by Löwdin's method, and our own script averages over energy, so counts and shares are approximate.", "A shell's centre is the mean energy of the middle 80% of its filled states, over all its element's atoms, and its marks are the means around their 10% and 90% points. Its count includes its share of the bonds, so a formally empty shell has one too.", "Energies are from the Fermi level, and states are counted down to −12 eV, or −17 for Bi 6s and Bi 6p. A shell may have gaps between its marks, so its centre is a mean and needn't be a level. Weight in a distant band can pull a mark far out, and the centre too.", "Densities of states are of both spins, and are converged to about 5%, except beside narrow peaks and in dips. Those at the Fermi level are averaged over about 0.1 eV, so beside a steep edge they take in its tail.", "The rest of the states lies in shells that aren't named, such as most elements' outer s, or in no orbital, as between the atoms. Most metals' empty p shells aren't projected on, so their neighbours' counts and shares take in part of that weight.", "These states are calculated without spin–orbit coupling, which would split Bi 6p."], "structure": {"cell": {"a": 4.054, "c": 12.132}, "sites": [["Pd", "1a", 0, 0, 0], ["Pd", "2e", 0, 0.5, 0.5], ["Pd", "2g", 0, 0, 0.3356], ["Pd", "4i", 0, 0.5, 0.1608], ["Ag", "1c", 0.5, 0.5, 0], ["Bi", "2h", 0.5, 0.5, 0.3219]], "relaxed_in": "r²SCAN", "starting_structure": "a calculated one from the Alexandria database"}, "values": {"filled_shells": {"Pd 4d": {"electrons_per_atom": 9.4, "centre_eV": -2.43, "lower_mark_eV": -4.4, "upper_mark_eV": -0.8}, "Ag 4d": {"electrons_per_atom": 9.8, "centre_eV": -4.1, "lower_mark_eV": -5.1, "upper_mark_eV": -1.8}, "Bi 6s": {"electrons_per_atom": 1.7, "centre_eV": -11.16, "lower_mark_eV": -12.4, "upper_mark_eV": -2.1}, "Bi 6p": {"electrons_per_atom": 2.9, "centre_eV": -4.52, "lower_mark_eV": -6.0, "upper_mark_eV": -1.5}}, "states_at_the_fermi_level_per_eV_per_atom": 0.54, "mean_states_per_eV_per_atom_in_ranges_from_the_fermi_level": {"−1.5 to 0 eV": 1.45, "−0.3 to 0 eV": 0.86, "0 to 0.3 eV": 0.3, "0 to 1.5 eV": 0.36}, "shares_at_the_fermi_level_percent": {"Pd 4d": 77, "Bi 6p": 7, "Bi 6s": 1, "Ag 4d": 1, "the rest": 13}, "states_at_the_fermi_level_per_eV_per_atom_of_its_element": {"Pd 4d": 0.55, "Ag 4d": 0.082, "Bi 6s": 0.044, "Bi 6p": 0.24}}, "ground_state": {"method": "r²SCAN", "program": "our DFT code", "energy_above_hull_meV_per_atom": 8, "magnetic_order": "none"}, "notes_on_the_results": {"notes": ["Within 1.5 eV of the Fermi level the density of states, per eV and atom and averaged over about 0.1 eV, is highest (2.28) at the lower end of that range. Within 1.5 eV of the Fermi level it is lowest (0.22) at +0.50 eV."]}, "run_times": {"this_property": ["Our DFT code, r²SCAN single point with density of states (12 atoms, 243 k-points, 1,536-point k-mesh for the density of states): 23 s on 16 vCPUs (AMD EPYC)."]}}